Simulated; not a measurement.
{"formula": "BiHgI", "space_group": "C2/m", "property": "electric field gradients and quadrupole couplings", "method": {"name": "r²SCAN+rVV10", "program": "dft", "known_error": "These runs use's own PAW data, which differ from the ground state's."}, "notes": ["Spin–orbit coupling is left out, which can move the gradients at and beside Bi, Hg and I. In our tests it moved some heavy elements' by next to nothing, and Bi's in Bi₂Se₃ by over half.", "We haven't compared a gradient at Hg with measurement, so the known error doesn't cover it.", "The remaining notes are on the crystal's structure and ground state.", "Without spin–orbit coupling, the gap in r²SCAN+rVV10 of a compound of Pb, Bi or Po can be far wider than the real one, as it is in PbTe and Bi₂Te₃.", "With spin–orbit coupling a gap in r²SCAN+rVV10 is usually too narrow, so it needn't be nearer the real one than the gap without."], "caution": "Some of these results are doubtful; see the notes after them.", "values": {"sites": {"Bi": {"Vzz_1e21_V_per_m2": 41.2, "asymmetry": 0.32, "Vzz_axis": "towards a neighbouring Hg", "isotope": "209Bi", "quadrupole_coupling_size_MHz": 420, "highest_NQR_line_MHz": 69.4}, "Hg": {"Vzz_1e21_V_per_m2": -24.4, "asymmetry": 0.97, "isotope": "201Hg", "quadrupole_coupling_size_MHz": 228, "highest_NQR_line_MHz": 131}, "I": {"Vzz_1e21_V_per_m2": -20.5, "asymmetry": 0.25, "isotope": "127I", "quadrupole_coupling_size_MHz": 342, "highest_NQR_line_MHz": 101}}}, "structure": {"cell": {"a": 14.064, "b": 4.317, "c": 8.028, "beta": 118.18}, "sites": [["Bi", "4i", 0.1659, 0, 0.46], ["Hg", "4i", 0.133, 0, 0.0895], ["I", "4i", 0.4001, 0, 0.1897]], "relaxed_in": "r²SCAN+rVV10", "starting_structure": "a calculated one from the Alexandria database"}, "ground_state": {"method": "r²SCAN+rVV10", "program": "dft", "energy_above_hull_meV_per_atom": 22, "magnetic_order": "none"}, "notes_on_the_results": {"notes": ["The gradients are for atoms at rest. Vzz is the tensor's principal value of largest size. A coupling is the size of eQVzz/h, for the isotope's tabulated quadrupole moment Q (Stone, IAEA, INDC(NDS)-0833, 2021, and for Bi arXiv:2503.19488).", "By Löwdin's projections in the DFT code, Bi's p orbital along the axis of Vzz holds 1.04 electrons, and the two across it 1.06 each on average. These counts move charge from anions to cations, so they compare only between sites with like neighbours, and to about 0.03 electron. In our tests an imbalance of under 0.2 electron followed the gradient poorly.", "Where the asymmetry is near 1, Vzz's sign and axis say little."]}, "run_times": {"this_property": ["r²SCAN+rVV10 single point with electric field gradients (6 atoms, 200 k-points): 13 s on 4 vCPUs (Intel Xeon).", "r²SCAN+rVV10 single point (6 atoms, 200 k-points): 50 s on 4 vCPUs (Intel Xeon).", "Together these used 4.2 vCPU-minutes."]}}